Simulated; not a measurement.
{"formula": "La4AgGa3", "space_group": "P4/mmm", "property": "orbital make-up of the electronic states", "method": {"name": "r²SCAN, with Löwdin's projections of the states", "program": "our DFT code", "known_error": "In our tests on 61 crystals, our DFT code and VASP agreed within 0.05 eV on a centre and 1 point on a share nine times in ten, but another choice of orbitals often changes a share by 10 to 60% of itself, and typically moves a centre by 0.1 eV, or by 0.3 for an early metal's d and 0.7 for a metal's p."}, "notes": ["Our DFT code projects the states on free atoms' orbitals, made orthogonal by Löwdin's method, and our own script averages over energy, so counts and shares are approximate.", "A shell's centre is the mean energy of the middle 80% of its filled states, over all its element's atoms, and its marks are the means around their 10% and 90% points. Its count includes its share of the bonds, so a formally empty shell has one too.", "Energies are from the Fermi level, and states are counted down to −12 eV, or −17 for La 5d, Ga 4s and Ga 4p. A shell may have gaps between its marks, so its centre is a mean and needn't be a level. Weight in a distant band can pull a mark far out, and the centre too.", "Densities of states are of both spins, and are converged to about 5%, except beside narrow peaks and in dips. Those at the Fermi level are averaged over about 0.1 eV, so beside a steep edge they take in its tail.", "The rest of the states lies in shells that aren't named, such as most elements' outer s, or in no orbital, as between the atoms. Most metals' empty p shells aren't projected on, so their neighbours' counts and shares take in part of that weight.", "The d shell of La is wide enough to take in part of the neighbours' states, so its weight in the filled states and at the Fermi level can be too high.", "The f shell of La is empty in the free atom, so its count is mixed in from other states, and its weight in the filled states and at the Fermi level depends much on the projection."], "structure": {"cell": {"a": 5.323, "c": 7.675}, "sites": [["La", "4i", 0, 0.5, 0.2547], ["Ag", "1a", 0, 0, 0], ["Ga", "1b", 0, 0, 0.5], ["Ga", "1c", 0.5, 0.5, 0], ["Ga", "1d", 0.5, 0.5, 0.5]], "relaxed_in": "r²SCAN", "starting_structure": "a calculated one from the Alexandria database"}, "values": {"filled_shells": {"La 5d": {"electrons_per_atom": 2.1, "centre_eV": -1.85, "lower_mark_eV": -5.7, "upper_mark_eV": -0.2}, "La 4f": {"electrons_per_atom": 0.2, "centre_eV": -1.07, "lower_mark_eV": -4.2, "upper_mark_eV": -0.1}, "Ag 4d": {"electrons_per_atom": 9.8, "centre_eV": -4.95, "lower_mark_eV": -5.1, "upper_mark_eV": -4.7}, "Ga 4s": {"electrons_per_atom": 1.2, "centre_eV": -5.85, "lower_mark_eV": -6.5, "upper_mark_eV": -4.0}, "Ga 4p": {"electrons_per_atom": 2.0, "centre_eV": -1.33, "lower_mark_eV": -3.1, "upper_mark_eV": -0.3}}, "states_at_the_fermi_level_per_eV_per_atom": 0.69, "mean_states_per_eV_per_atom_in_ranges_from_the_fermi_level": {"−1.5 to 0 eV": 0.8, "−0.3 to 0 eV": 0.9, "0 to 0.3 eV": 0.71, "0 to 1.5 eV": 1.04}, "shares_at_the_fermi_level_percent": {"La 5d": 54, "Ga 4p": 30, "La 4f": 7, "Ga 4s": 2, "Ag 4d": 2, "the rest": 6}, "states_at_the_fermi_level_per_eV_per_atom_of_its_element": {"La 5d": 0.74, "La 4f": 0.095, "Ag 4d": 0.085, "Ga 4s": 0.029, "Ga 4p": 0.54}}, "ground_state": {"method": "r²SCAN", "program": "our DFT code", "energy_above_hull_meV_per_atom": 50, "magnetic_order": "none"}, "notes_on_the_results": {"notes": ["Within 1.5 eV of the Fermi level the density of states, per eV and atom and averaged over about 0.1 eV, is highest (1.98) at +1.05 eV. Within 1.5 eV of the Fermi level it is lowest (0.39) at +0.50 eV."]}, "run_times": {"this_property": ["Our DFT code, r²SCAN single point with density of states (8 atoms, 245 k-points, 1,521-point k-mesh for the density of states): 16 s on 16 vCPUs (AMD EPYC)."]}}